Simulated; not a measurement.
{"formula": "FeCoAl2", "space_group": "Pmma", "property": "electric field gradients and quadrupole couplings", "method": {"name": "r²SCAN", "program": "dft", "known_error": "In our tests on 74 crystals, none a known magnet or with a U, 83 quadrupole couplings lay typically 10% from the measured ones, but small ones can be far off, and in four salts with nearly degenerate d orbitals Fe's Mössbauer splittings were mostly 1.6 to 3 times too large."}, "notes": ["The gradients are for atoms at rest. Vzz is the tensor's principal value of largest size. A coupling is the size of eQVzz/h, for the isotope's tabulated quadrupole moment Q (Stone, IAEA, INDC(NDS)-0833, 2021). A site's number counts its element's sites in the structure's order.", "The gradients are those of the magnetic state, whose order, uneven filling of the orbitals or slight distortion can give a site a gradient or an asymmetry that the structure's symmetry forbids. Where it makes a site's atoms differ, the largest is given. An NQR line leaves out the hyperfine field of that order, which would split it.", "The remaining notes are on the crystal's structure and ground state.", "r²SCAN puts the magnetic metals Cr, Fe and Co too low in energy beside many of their compounds, so one that has been made can seem unstable, most of all where that element is among its competing phases.", "r²SCAN can give a metal moments that are too large, or that the real one lacks, and can choose the wrong order."], "caution": "Some of these results are doubtful; see the notes after them.", "structure": {"cell": {"a": 4.081, "b": 2.83, "c": 8.173}, "sites": [["Fe", "2e", 0.25, 0, 0.1267], ["Co", "2e", 0.25, 0, 0.6235], ["Al", "2f", 0.25, 0.5, 0.3801], ["Al", "2f", 0.25, 0.5, 0.8696]], "relaxed_in": "r²SCAN", "starting_structure": "a calculated one from the Alexandria database"}, "values": {"sites": {"Fe": {"Vzz_1e21_V_per_m2": 1.52, "asymmetry": 1.0}, "Co": {"Vzz_1e21_V_per_m2": -0.44, "asymmetry": 0.1, "isotope": "59Co", "quadrupole_coupling_size_MHz": 4.45, "highest_NQR_line_MHz": 0.953}, "Al1": {"Vzz_1e21_V_per_m2": 0.27, "asymmetry": 0.05, "Vzz_axis": "along a", "isotope": "27Al", "quadrupole_coupling_size_MHz": 0.956, "highest_NQR_line_MHz": 0.287}, "Al2": {"Vzz_1e21_V_per_m2": -0.21, "asymmetry": 0.99, "isotope": "27Al", "quadrupole_coupling_size_MHz": 0.747, "highest_NQR_line_MHz": 0.198}}}, "ground_state": {"method": "r²SCAN", "program": "dft", "energy_above_hull_meV_per_atom": 41, "magnetic_order": "antiferromagnetic"}, "notes_on_the_results": {"notes": ["By Löwdin's projections, Al1's p orbital along the axis of Vzz holds 0.80 electrons, and the two across it 0.81 each on average; Al2's p orbital along the axis of Vzz holds 0.83 electrons, and the two across it 0.82 each on average. These counts move charge from anions to cations, so they compare only between sites with like neighbours, and to about 0.03 electron. In our tests an imbalance of under 0.2 electron followed the gradient poorly.", "At Fe and Co, a coarser mesh of k-points may change the gradient by up to a quarter, or by 0.04 × 10²¹ V/m² where it is small.", "Where the asymmetry is near 1, Vzz's sign and axis say little.", "The remaining notes are on the crystal's structure and ground state.", "Another structure of this formula, one built by analogy with a form of CoNiAl₂, in space group P4/mmm, lies 26 meV per atom below the crystal."]}, "run_times": {"this_property": ["r²SCAN single point with electric field gradients, 2 runs (8 atoms, spin-polarised): 78 s (1,976 k-points) and 3.4 min (3,920 k-points) on 16 vCPUs (AMD EPYC).", "r²SCAN single point (8 atoms, 900 k-points, spin-polarised): 45 s on 16 vCPUs (AMD EPYC).", "Together these used 87 vCPU-minutes."]}}